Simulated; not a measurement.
{"formula": "Ga2Se3", "space_group": "Cc", "property": "relaxed structure and ground state", "method": {"name": "r²SCAN", "program": "ABINIT 10.8.3", "in_general": "The crystal is relaxed with density functional theory in ABINIT, a plane-wave PAW code, using r²SCAN, a meta-GGA functional, with spin. DFT starts from a learned potential's guess (PET-MAD or PET-OMat) where that lies near the starting structure, and from the starting structure too where the guess goes far. A few collinear magnetic orders are tried wherever a moment survives, and the relaxation keeps the starting symmetry unless such an order lowers it. All this is at 0 K, for perfectly ordered crystals, without zero-point energy, spin–orbit coupling, a Hubbard U or long-range dispersion forces. ABINIT's PAW files are the JTH set, which was made with PBE."}, "structure": {"cell": {"a": 6.722, "b": 11.812, "c": 6.687, "beta": 108.59}, "sites": [["Ga", "4a", 0, 0.085, 0], ["Ga", "4a", 0.0325, 0.2516, 0.5037], ["Se", "4a", 0.1343, 0.415, 0.3629], ["Se", "4a", 0.1453, 0.2567, 0.8902], ["Se", "4a", 0.1624, 0.0784, 0.3851]], "relaxed_in": "r²SCAN", "starting_structure": "a measured one from the Crystallography Open Database", "before_relaxation": {"space_group": "Cc", "cell": {"a": 6.66, "b": 11.65, "c": 6.66, "beta": 108.12}, "sites": [["Ga", "4a", 0, 0.0798, 0], ["Ga", "4a", 0.0301, 0.2568, 0.5033], ["Se", "4a", 0.1312, 0.4207, 0.3632], ["Se", "4a", 0.1411, 0.2572, 0.8927], ["Se", "4a", 0.1678, 0.0818, 0.3884]]}}, "values": {"volume_Å3_per_atom": 25.17, "density_g_per_cm3": 4.97, "formation_energy_eV_per_atom": -0.704, "band_gap_eV": 1.62, "least_direct_gap_eV": 1.62, "magnetic_order": "none"}, "measured": ["Measured at an unlisted temperature: a = 6.660 Å, b = 11.650 Å, c = 6.660 Å and β = 108.12° (Acta Crystallographica C 39, 968, 1983; COD 2020137). The relaxed volume is 2.5% larger. In the measured cell, the relaxed fractional coordinates put every atom within 0.07 Å of its measured place."], "notes_on_the_results": {"notes": ["Relaxed Ga₂Se₃: space group Cc, 10 atoms in the primitive cell, 25.17 Å³ per atom, 4.97 g/cm³", "Neighbours: Ga1 has 4 Se (1 at 2.33 and 3 at 2.46 Å) [GaSe₄ tetrahedron, angles 102 to 118°]. Ga2 has 4 Se (1 at 2.34, 2 at 2.45 and 1 at 2.47 Å) [GaSe₄ tetrahedron, angles 105 to 112°]. Se1 has 2 Ga at 2.33 and 2.34 Å (104° apart). Se2 has 3 Ga (1 at 2.45, 1 at 2.46 and 1 at 2.47 Å). Se3 has 3 Ga (1 at 2.45 and 2 at 2.46 Å). The shortest Ga–Ga distance is 3.70 Å.", "Formation energy: −0.704 eV per atom, from α-Ga (space group Cmce) and trigonal Se (space group P3_121).", "Magnetism: no moments survive from a start with parallel spins.", "Band gap (r²SCAN): 1.62 eV, direct, at Γ."]}, "run_times": {"this_calculation": ["ABINIT, r²SCAN single point, 2 runs (10 atoms): 3.9 min (3×3×3 k-mesh, spin-polarised, light settings) and 4.8 min (100 k-points) on 16 vCPUs (AMD EPYC).", "The learned potential PET-OMat, finite-difference Hessian to precondition DFT's relaxation (10 atoms): 8 s on 4 vCPUs (AMD EPYC).", "ABINIT, r²SCAN relaxation (10 atoms, 3×3×3 k-mesh, 3 steps): 6.7 min on 16 vCPUs (AMD EPYC).", "ABINIT, r²SCAN single point with band energies (10 atoms, 36 k-points, bands at 73 k-points): 4.4 min on 16 vCPUs (AMD EPYC).", "Together these used 5.3 vCPU-hours."]}}